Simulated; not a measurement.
{"formula": "Mg2TeSe", "space_group": "Cm", "property": "point defect", "of": {"defect": "Se on Te's site", "site": ["Te", "2a", 0.6741, 0, 0.5307]}, "method": {"name": "r²SCAN+rVV10 supercell at one k-point, searched from several starting structures in PBEsol, corrected for its size, and set against HSE06's band edges", "program": "VASP 6.6.1, with our DFT code for the band edges and the permittivity, and pydefect 0.10.1 for the correction"}, "notes": ["Charges from +2 to −2 were calculated, in a supercell of 48 atoms whose images lie 11.5 Å apart. There, at one mean-value k-point, away from Γ, VASP relaxed 18 defect structures with PBEsol, and then, with r²SCAN+rVV10, the best at each charge that the defect held. A relaxation stops, often at its first step in the second functional, once it is predicted to gain under 4 meV more in the first or 8 meV in the second, and that gain is counted. One that runs out of steps may have up to 50 meV left. The size correction (after Kumagai and Oba) uses a static permittivity of 7.0 to 7.1 by axis. Of two sites it is on the one that is lowest at a charge of 0, by 0.00 eV in PBEsol. Its other charges were started only there, and on another site its levels may differ.", "An electron that might trap itself beside it wasn't sought. Only the nearest neighbours are listed, so longer bonds may be left out. HSE06 often makes so wide a gap too narrow, by a few tenths of an eV or, in the widest, by over 2 eV, so levels may lie further from one edge or both than is given, and one just inside the true gap may be missed. The edges' error also passes into the formation energies of charged states, and of those with a shallow or localised carrier.", "The remaining notes are on the crystal's structure and ground state.", "The gap in r²SCAN+rVV10 is typically 20 to 30% too narrow, by our tests.", "With spin–orbit coupling a gap in r²SCAN+rVV10 is usually too narrow, so it needn't be nearer the real one than the gap without."], "caution": "Some of these results are doubtful; see the notes after them.", "values": {"host_band_gap_eV": 3.01, "stable_charges": [0], "transition_levels": [], "formation_energy_with_fermi_level_at_valence_band_top_eV": {"0": 0.15}, "formation_energy_with_fermi_level_in_mid_gap_eV": 0.15, "growth_for_these_energies": {"favours_the_defect": "most", "chemical_potentials_from_elements_at_0_K_eV": {"Se": -0.98, "Te": -0.09}, "in_equilibrium_with": ["the phases into which the crystal would decompose, in its place", "solid MgSe from the Materials Project", "solid MgTe from the Materials Project"]}}, "structure": {"cell": {"a": 14.476, "b": 4.377, "c": 7.567, "beta": 100.3}, "sites": [["Mg", "2a", 0, 0, 0], ["Mg", "2a", 0.2345, 0, 0.7426], ["Mg", "2a", 0.4795, 0, 0.4596], ["Mg", "2a", 0.7451, 0, 0.2121], ["Te", "2a", 0.4294, 0, 0.7971], ["Te", "2a", 0.6741, 0, 0.5307], ["Se", "2a", 0.1814, 0, 0.0488], ["Se", "2a", 0.9257, 0, 0.2862]], "relaxed_in": "r²SCAN+rVV10", "starting_structure": "a calculated one from the Alexandria database"}, "ground_state": {"method": "r²SCAN+rVV10", "program": "our DFT code", "energy_above_hull_meV_per_atom": 26, "magnetic_order": "none"}, "notes_on_the_results": {"notes": ["Aligned by the mean electrostatic potential, HSE06's valence-band top lies 0.29 eV below r²SCAN+rVV10's, and its conduction-band bottom level with r²SCAN+rVV10's, whose gap is 2.72 eV with the supercell's settings. These values leave out spin–orbit coupling, which narrows the ground state's gap by 0.10 eV. Unless it is said below, a deep level stays put while those edges move, so its depth changes by that edge's shift.", "The defect is neutral at every Fermi level, with no level in the gap.", "At a charge of 0, it has 4 Mg at 2.60 Å, where Te had 4 Mg at 2.77 Å.", "These energies put the crystal 26 meV per atom above its competing phases of other formulas, which is within the functional's error, so it is taken as level with them, which narrows the chemical potentials' range or fixes them.", "With the Fermi level at the valence-band top, the formation energy is 1.89 eV at a charge of +2. By these runs that charge is never stable, and in a larger cell the defect may not keep it.", "Another form of this crystal is 3 meV per atom lower, so this one may be unstable to a distortion that this supercell can't hold."], "on_the_method": {"known_error": "This sort of defect wasn't checked systematically, but donors' levels deeper than 0.1 eV were 0.4 eV from measured ones on average, and anion vacancies' 0.6 eV; formation energies were 0.5 eV off for Schottky and Frenkel pairs, nearly all in halides, and a like calculation of neutral oxygen vacancies was 0.8 eV off."}}, "run_times": {"this_property": ["Our DFT code, r²SCAN single point, 2 runs (8 atoms): 9 s (48 k-points) and 21 s (160 k-points) on 4 vCPUs (AMD EPYC).", "Our DFT code, r²SCAN single point with band energies, 3 runs (8 atoms, 48 k-points): from 12 s (bands at 16 k-points) to 26 s (bands at 97 k-points) on 4 vCPUs (AMD EPYC), summing to 50 s.", "Our DFT code, HSE06 single point with band energies (8 atoms, 48 k-points, bands at 1 k-point): 46 s on 16 vCPUs (AMD EPYC).", "Our DFT code, r²SCAN single point with band energies (8 atoms, 80 k-points, bands at 4 k-points): 24 s on 4 vCPUs (Intel Xeon).", "Our DFT code, r²SCAN DFPT Γ-point phonons, permittivity and Born charges with their ground state (8 atoms, 72 k-points, further k-points of its own for the field's response): 55 s on 16 vCPUs (Intel Xeon).", "pydefect, finite-size charge corrections, 21 runs: 1 to 3 s each on 4 vCPUs (AMD EPYC), summing to 38 s.", "Its runs, timed or not, include those on the perfect crystal, and any on an element, but not those behind its hull of competing phases."]}}